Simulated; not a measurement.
{"formula": "PdAsO4", "space_group": "Pnc2", "property": "electric field gradients and quadrupole couplings", "method": {"name": "r²SCAN", "program": "dft", "known_error": "In our tests on 74 crystals, none a known magnet or with a U, 83 quadrupole couplings lay typically 10% from the measured ones, but small ones can be far off, and in four salts with nearly degenerate d orbitals Fe's Mössbauer splittings were mostly 1.6 to 3 times too large."}, "notes": ["The gradients are for atoms at rest. Vzz is the tensor's principal value of largest size. A coupling is the size of eQVzz/h, for the isotope's tabulated quadrupole moment Q (Stone, IAEA, INDC(NDS)-0833, 2021). A site's number counts its element's sites in the structure's order.", "The gradients are those of the magnetic state, whose order, uneven filling of the orbitals or slight distortion can give a site a gradient or an asymmetry that the structure's symmetry forbids. Where it makes a site's atoms differ, the largest is given. An NQR line leaves out the hyperfine field of that order, which would split it.", "The remaining notes are on the crystal's structure and ground state.", "r²SCAN can choose the wrong magnetic order, or give one to a crystal that really has none."], "caution": "The crystal's structure or ground state is in some doubt; see the notes after the results.", "values": {"sites": {"Pd": {"Vzz_1e21_V_per_m2": null}, "As": {"Vzz_1e21_V_per_m2": -3.67, "asymmetry": 0.47, "Vzz_axis": "towards a neighbouring O", "isotope": "75As", "quadrupole_coupling_size_MHz": 27.6, "highest_NQR_line_MHz": 14.3}, "O1": {"Vzz_1e21_V_per_m2": -17.9, "asymmetry": 0.26, "isotope": "17O", "quadrupole_coupling_size_MHz": 11.1, "highest_NQR_line_MHz": 3.28}, "O2": {"Vzz_1e21_V_per_m2": -15.2, "asymmetry": 0.79, "isotope": "17O", "quadrupole_coupling_size_MHz": 9.4, "highest_NQR_line_MHz": 2.58}}}, "structure": {"cell": {"a": 5.223, "b": 4.351, "c": 5.316}, "sites": [["Pd", "2a", 0, 0, 0], ["As", "2b", 0.5, 0, 0.2957], ["O", "4c", 0.2001, 0.2152, 0.26], ["O", "4c", 0.3594, 0.7493, 0.5354]], "relaxed_in": "r²SCAN", "starting_structure": "a calculated one from the Alexandria database"}, "ground_state": {"method": "r²SCAN", "program": "dft", "energy_above_hull_meV_per_atom": 105, "magnetic_order": "antiferromagnetic"}, "notes_on_the_results": {"notes": ["In 10²¹ V/m², Vzz comes out as −10.8 (asymmetry 0.01) at Pd. That isn't given as a value, since it's what is left of large parts that cancel, on which our codes have disagreed.", "By Löwdin's projections, As's p orbital along the axis of Vzz holds 0.65 electrons, and the two across it 0.66 each on average. These counts move charge from anions to cations, so they compare only between sites with like neighbours, and to about 0.03 electron. In our tests an imbalance of under 0.2 electron followed the gradient poorly.", "The remaining notes are on the crystal's structure and ground state.", "Without a U, the gap in r²SCAN of a compound with moments on an open d shell can be several times too narrow."]}, "run_times": {"this_property": ["r²SCAN single point with electric field gradients (24 atoms, 168 k-points, spin-polarised): 26 s on 16 vCPUs (Intel Xeon).", "r²SCAN single point (24 atoms, 168 k-points, spin-polarised): 16 s on 16 vCPUs (AMD EPYC).", "Together these used 11 vCPU-minutes."]}}